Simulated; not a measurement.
{"material": "amorphous Zn₄₈Al₃₈Sn₁₄ oxide", "family": "amorphous oxide semiconductors", "design": {"base": "Zn", "second": "Sn", "second_percent": 14, "third": "Al", "third_percent": 38, "fourth": null, "fourth_percent": 0}, "nominal_atomic_percent": {"Al": 16.31, "O": 57.08, "Sn": 6.01, "Zn": 20.6}, "method": "One cell of this glass, which learned potentials quenched from the melt and DFT then relaxed. One cell's values scatter about the glass's. Springs kept the hot anions from pairing. So fast a quench leaves more disorder than a real glass has, and the composition may really crystallise or unmix. VASP then calculated the cells in r²SCAN+rVV10 at one k-point, without spin. A cell counts as relaxed if no force is over 0.15 eV/Å. A learned potential proposes how the ions follow a strain or a field, and directions in which it slides are pinned. That can leave one cell's modulus a fifth too high. The moduli are Voigt's averages, an upper bound. Neighbours are counted within 1.32 times the cation's usual distance to its three nearest anions, and their means are over the cations. The mean bond length averages each kind of bond's median. The formation energy is from the elements' crystals and molecules, whose runs had their own cutoff and k-meshes, with no correction. The electrons' responses are plain r²SCAN's. The spectrum is of independent electrons on a finer mesh, with the empty bands raised by HSE06's shift. Tauc's line is fitted where α is 30,000 to 200,000 per cm, and no gap is given where it ends well below the cells' lowest transitions. The index is at 633 nm, from ε∞ in a finite field, with that spectrum's dispersion.", "check_against_measurements": {"summary": "Against measurements on dense films and bulk glasses of oxides and oxynitrides, this method's mean error, and its root-mean-square error in a change, were: density 1% low and 5% (45 cases); Young's modulus 18% low and 21% (29 cases); index 1% high and 3% (34 cases); dielectric constant κ 3% low and 37% (76 cases); Tauc gap 13% low and 23% (31 cases, and 1 with no value). Over amorphous materials of all sorts, they were 1% high and 2% for 50 bond lengths, and 1% high and 13% for 53 coordination numbers. No formation energy or thermal conductivity was compared.", "properties": {"density": {"bar": "met", "least_change_taken_as_resolved": "12%"}, "Young's modulus": {"bar": "missed, with an error in a change of 21% (23% among films), against a bar of 11% and 64% for predicting no change", "least_change_taken_as_resolved": "26%"}, "refractive index": {"bar": "missed, with an error in a change of 4.1% among films, against a bar of 3.5% and 19% for predicting no change", "least_change_taken_as_resolved": "7%"}, "dielectric constant κ": {"bar": "missed, with an error in a change of 37% (45% among films), against a bar of 15% and 90% for predicting no change", "least_change_taken_as_resolved": "57%"}, "mean bond length": {"bar": "missed, with an error in a change of 2.7% among films, against a bar of 2% and 22% for predicting no change", "least_change_taken_as_resolved": "4%"}, "mean coordination number": {"bar": "missed, with an error in a change of 13% (15% among films), against a bar of 10% and 69% for predicting no change", "least_change_taken_as_resolved": "17%"}}}, "atoms_in_the_cell": {"Al": 16, "O": 56, "Sn": 6, "Zn": 20}, "density_g_per_cm3": 4.875, "youngs_modulus_gpa": 113.328, "mean_coordination": 4.619, "mean_bond_length_angstrom": 1.943, "formation_energy_ev_per_atom": -2.255, "static_dielectric_constant": 11.997, "refractive_index": 1.883, "bulk_modulus_gpa": 98.536, "shear_modulus_gpa": 43.311, "electronic_dielectric_constant": 3.434, "hse06_gap_between_levels_at_gamma_ev": 2.925, "failures": [], "structure_from_the_learned_potential": {"cubic_cell_side_angstrom": 10.529, "positions_angstrom": {"Al": [[10.279, 9.604, 6.571], [1.152, 6.33, 9.533], [9.775, 6.895, 1.517], [4.601, 8.723, 3.253], [9.774, 2.329, 2.466], [10.02, 4.783, 7.563], [6.678, 9.385, 5.251], [4.449, 3.629, 5.194], [6.647, 3.525, 2.539], [7.153, 6.738, 3.127], [1.208, 2.594, 5.462], [1.302, 4.333, 1.296], [5.576, 3.061, 10.014], [2.093, 0.491, 7.462], [8.535, 3.124, 9.921], [4.17, 8.383, 0.432]], "O": [[5.602, 1.533, 9.172], [0.196, 3.503, 6.616], [8.237, 3.046, 3.162], [5.073, 9.856, 4.517], [10.442, 8.119, 2.596], [3.153, 1.831, 0.342], [4.417, 7.008, 7.704], [2.887, 9.692, 0.453], [4.715, 1.894, 5.847], [6.407, 5.248, 2.182], [4.298, 4.05, 9.345], [6.53, 10.1, 6.935], [9.103, 8.333, 6.94], [2.915, 7.761, 5.635], [1.681, 4.821, 10.182], [8.011, 7.101, 1.54], [5.298, 9.061, 9.729], [0.785, 2.681, 1.543], [5.47, 7.218, 3.683], [2.833, 4.426, 2.183], [5.352, 4.714, 6.327], [7.846, 0.288, 4.579], [8.866, 2.214, 0.87], [10.334, 0.595, 2.642], [2.438, 7.513, 9.437], [3.597, 10.262, 7.885], [5.265, 8.992, 1.695], [8.155, 5.788, 4.241], [7.066, 4.042, 9.845], [10.429, 5.282, 1.891], [8.49, 5.538, 7.143], [1.841, 0.951, 5.79], [1.092, 9.524, 7.736], [1.678, 1.847, 8.44], [9.798, 3.901, 9.063], [10.322, 7.199, 10.367], [2.99, 1.115, 2.965], [5.693, 2.798, 1.228], [5.468, 3.069, 3.785], [0.465, 0.082, 0.033], [0.739, 6.005, 4.501], [2.676, 3.416, 5.166], [7.753, 8.368, 4.055], [7.152, 6.976, 9.269], [0.119, 9.213, 4.89], [8.074, 9.975, 1.617], [4.034, 5.313, 4.325], [7.537, 2.506, 6.34], [6.383, 7.728, 6.141], [8.62, 1.532, 9.053], [8.47, 9.274, 9.538], [4.592, 6.619, 0.524], [9.71, 0.734, 6.688], [10.509, 2.852, 4.15], [2.925, 8.225, 2.92], [0.243, 6.31, 8.037]], "Sn": [[9.029, 0.311, 0.121], [9.157, 9.625, 3.325], [8.987, 7.447, 8.729], [1.428, 7.844, 4.146], [1.765, 0.804, 1.435], [4.728, 6.605, 5.699]], "Zn": [[2.953, 8.335, 7.539], [9.023, 2.005, 5.197], [4.41, 5.764, 2.353], [7.1, 4.291, 6.825], [4.149, 5.919, 9.261], [3.942, 2.635, 2.098], [2.624, 3.133, 9.464], [8.259, 6.967, 5.749], [6.7, 5.843, 0.275], [5.133, 0.911, 7.419], [6.428, 1.683, 4.817], [3.552, 0.699, 4.757], [4.246, 0.324, 9.906], [5.996, 8.322, 8.079], [9.731, 4.833, 3.818], [10.361, 2.116, 8.092], [7.834, 0.814, 7.466], [1.416, 9.154, 9.765], [6.899, 8.777, 0.518], [2.18, 4.887, 4.031]]}}, "structure_relaxed_by_dft": {"cubic_cell_side_angstrom": 10.447, "positions_angstrom": {"Al": [[10.191, 9.55, 6.482], [1.234, 6.278, 9.404], [9.688, 6.878, 1.39], [4.529, 8.571, 3.22], [9.695, 2.33, 2.457], [10.149, 4.789, 7.505], [6.614, 9.28, 5.229], [4.493, 3.585, 5.235], [6.635, 3.44, 2.542], [7.151, 6.649, 3.115], [1.242, 2.543, 5.378], [1.328, 4.309, 1.283], [5.57, 2.989, 9.888], [2.118, 0.482, 7.343], [8.533, 3.127, 9.802], [3.891, 8.225, 0.445]], "O": [[5.621, 1.415, 9.161], [0.088, 3.421, 6.468], [8.157, 2.886, 3.289], [4.996, 9.688, 4.491], [10.358, 8.115, 2.459], [3.142, 1.865, 0.343], [4.205, 6.946, 7.614], [2.744, 9.699, 0.514], [4.746, 1.853, 5.828], [6.447, 5.158, 2.174], [4.336, 3.974, 9.159], [6.486, 9.99, 6.918], [9.051, 8.279, 6.922], [2.932, 7.786, 5.42], [1.791, 4.807, 10.127], [7.936, 7.074, 1.501], [5.075, 8.937, 9.679], [0.732, 2.678, 1.445], [5.469, 7.119, 3.627], [2.81, 4.354, 2.234], [5.421, 4.695, 6.336], [7.724, 0.213, 4.605], [8.699, 2.299, 0.897], [10.236, 0.607, 2.601], [2.447, 7.525, 9.665], [3.581, 10.129, 7.77], [5.081, 8.945, 1.653], [8.138, 5.679, 4.24], [7.034, 3.975, 9.484], [10.374, 5.297, 1.819], [8.574, 5.633, 7.317], [1.836, 0.892, 5.671], [1.098, 9.433, 7.64], [1.723, 1.856, 8.293], [9.847, 3.885, 8.998], [10.139, 7.021, 10.084], [2.923, 1.131, 2.968], [5.717, 2.796, 1.176], [5.415, 3.006, 3.751], [0.358, 0.151, 10.425], [0.78, 6.001, 4.47], [2.704, 3.419, 5.31], [7.73, 8.238, 4.051], [6.856, 6.846, 9.127], [0.102, 9.125, 4.81], [7.887, 9.988, 1.673], [4.062, 5.221, 4.33], [7.478, 2.624, 6.431], [6.341, 7.637, 6.136], [8.576, 1.516, 8.982], [8.225, 9.154, 9.578], [4.553, 6.494, 0.552], [9.656, 0.763, 6.594], [0.103, 2.943, 4.016], [2.917, 7.952, 2.71], [0.796, 6.103, 7.758]], "Sn": [[8.854, 0.334, 0.155], [9.039, 9.595, 3.327], [8.681, 7.382, 8.655], [1.412, 7.81, 3.99], [1.714, 0.839, 1.406], [4.715, 6.53, 5.67]], "Zn": [[2.791, 8.245, 7.35], [8.985, 2.507, 5.275], [4.378, 5.675, 2.366], [6.982, 4.318, 7.379], [4.159, 5.842, 9.174], [3.962, 2.588, 2.108], [2.621, 3.135, 9.355], [8.232, 6.875, 5.724], [6.546, 5.883, 0.325], [5.099, 0.885, 7.407], [6.497, 1.71, 4.828], [3.601, 0.66, 4.708], [4.208, 0.297, 9.931], [5.78, 8.344, 8.013], [9.776, 4.898, 3.747], [10.306, 2.047, 8.04], [7.795, 0.84, 7.335], [1.353, 9.163, 9.656], [6.673, 8.801, 0.546], [2.2, 4.821, 4.082]]}}, "run_times": ["melt and quench on the learned potential PET-MAD-S 1.6 (with VASP's single points, to correct its pressure), 6 runs (98 to 100 atoms): 2,254 to 7,381 s each on 16 vCPUs (AMD EPYC, Intel Xeon).", "r²SCAN+rVV10 relaxation in VASP, 6 runs (98 to 100 atoms): 510 to 1,682 s each on 16 vCPUs (AMD EPYC, Intel Xeon).", "r²SCAN response to a field in VASP, 4 runs (98 to 100 atoms): 1,244 to 2,289 s each on 16 vCPUs (AMD EPYC, Intel Xeon).", "r²SCAN+rVV10 force constants in VASP, 4 runs (98 to 100 atoms): 633 to 1,432 s each on 16 vCPUs (AMD EPYC).", "r²SCAN+rVV10 elastic constants in VASP, 6 runs (98 to 100 atoms): 1,764 to 3,146 s each on 16 vCPUs (AMD EPYC, Intel Xeon).", "HSE06 levels in VASP, 4 runs (98 to 100 atoms): 141 to 216 s each on 16 vCPUs (AMD EPYC, Intel Xeon).", "r²SCAN optical spectrum in VASP, 4 runs (98 to 100 atoms): 1,341 to 2,656 s each on 16 vCPUs (AMD EPYC)."]}